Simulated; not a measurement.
{"formula": "SrLaCuAlO5", "space_group": "Pbcm", "property": "electric field gradients and quadrupole couplings", "method": {"name": "r²SCAN+U (U = 3 eV on Cu)", "program": "dft", "known_error": "In our tests on 74 crystals, none a known magnet or with a U, 83 quadrupole couplings lay typically 10% from the measured ones, but small ones can be far off, and in four salts with nearly degenerate d orbitals Fe's Mössbauer splittings were mostly 1.6 to 3 times too large."}, "notes": ["The gradients are for atoms at rest. Vzz is the tensor's principal value of largest size. A coupling is the size of eQVzz/h, for the isotope's tabulated quadrupole moment Q (Stone, IAEA, INDC(NDS)-0833, 2021). A site's number counts its element's sites in the structure's order.", "The gradients are those of the magnetic state, whose order, uneven filling of the orbitals or slight distortion can give a site a gradient or an asymmetry that the structure's symmetry forbids. Where it makes a site's atoms differ, the largest is given. An NQR line leaves out the hyperfine field of that order, which would split it.", "The remaining notes are on the crystal's structure and ground state.", "In our tests on ten oxides and oxychlorides of divalent Cu, the gap in r²SCAN with a U missed measured ones by 0.4 eV on average, and was from 1.0 too narrow to 0.4 too wide.", "r²SCAN+U can choose the wrong magnetic order, or give one to a crystal that really has none."], "caution": "The crystal's structure or ground state is in some doubt; see the notes after the results.", "values": {"sites": {"Sr": {"Vzz_1e21_V_per_m2": -7.03, "asymmetry": 0.24, "isotope": "87Sr", "quadrupole_coupling_size_MHz": 51.8, "highest_NQR_line_MHz": 8.6}, "La": {"Vzz_1e21_V_per_m2": -21.3, "asymmetry": 0.09, "isotope": "139La", "quadrupole_coupling_size_MHz": 106, "highest_NQR_line_MHz": 22.7}, "Cu": {"Vzz_1e21_V_per_m2": -9.58, "asymmetry": 0.05, "Vzz_axis": "at 88° to its shortest bond (to O)", "isotope": "63Cu", "quadrupole_coupling_size_MHz": 51.0, "highest_NQR_line_MHz": 25.5}, "Al": {"Vzz_1e21_V_per_m2": -1.6, "asymmetry": 0.62, "isotope": "27Al", "quadrupole_coupling_size_MHz": 5.68, "highest_NQR_line_MHz": 1.6}, "O1": {"Vzz_1e21_V_per_m2": 9.13, "asymmetry": 0.31, "isotope": "17O", "quadrupole_coupling_size_MHz": 5.65, "highest_NQR_line_MHz": 1.66}, "O2": {"Vzz_1e21_V_per_m2": 9.83, "asymmetry": 0.3, "isotope": "17O", "quadrupole_coupling_size_MHz": 6.08, "highest_NQR_line_MHz": 1.79}, "O3": {"Vzz_1e21_V_per_m2": 2.7, "asymmetry": 0.06, "isotope": "17O", "quadrupole_coupling_size_MHz": 1.67, "highest_NQR_line_MHz": 0.502}, "O4": {"Vzz_1e21_V_per_m2": -1.47, "asymmetry": 0.42, "isotope": "17O", "quadrupole_coupling_size_MHz": 0.91, "highest_NQR_line_MHz": 0.264}, "O5": {"Vzz_1e21_V_per_m2": 0.73, "asymmetry": 0.48, "isotope": "17O", "quadrupole_coupling_size_MHz": 0.45, "highest_NQR_line_MHz": 0.13}}}, "structure": {"cell": {"a": 7.928, "b": 11.064, "c": 5.446}, "sites": [["Sr", "4d", 0.2591, 0.0959, 0.25], ["La", "4d", 0.1912, 0.6342, 0.25], ["Cu", "4d", 0.0233, 0.3737, 0.25], ["Al", "4d", 0.4942, 0.3412, 0.25], ["O", "4a", 0, 0, 0], ["O", "4c", 0.0303, 0.25, 0], ["O", "4c", 0.4366, 0.25, 0], ["O", "4d", 0.285, 0.8558, 0.25], ["O", "4d", 0.3769, 0.4737, 0.25]], "relaxed_in": "r²SCAN+U (U = 3 eV on Cu)", "starting_structure": "a calculated one from the Materials Project"}, "ground_state": {"method": "r²SCAN+U", "program": "dft", "energy_above_hull_meV_per_atom": 32, "magnetic_order": "antiferromagnetic"}, "notes_on_the_results": {"notes": ["Among the atoms of Cu, Vzz lies along 2 different directions.", "By Löwdin's projections, Cu's d orbitals hold 9.33 electrons, and dxy + dx²−y² − (dxz + dyz)/2 − dz² is −0.56, with z along the axis of Vzz. These counts move charge from anions to cations, so they compare only between sites with like neighbours, and to about 0.03 electron. A positive imbalance makes Vzz more positive, but uneven p orbitals, which aren't counted, often outweigh it.", "The remaining notes are on the crystal's structure and ground state.", "The electrons with a U may settle in several states, and this is the lowest that a search found in this cell."]}, "run_times": {"this_property": ["r²SCAN+U single point with electric field gradients (36 atoms, 90 k-points, spin-polarised): 85 s on 16 vCPUs (AMD EPYC).", "r²SCAN+U single point (36 atoms, 90 k-points, spin-polarised): 94 s on 16 vCPUs (AMD EPYC).", "Together these used 48 vCPU-minutes."]}}